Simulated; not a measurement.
{"material": "amorphous In₄₉Sn₃₇Ga₁₄ oxide", "family": "amorphous oxide semiconductors", "design": {"base": "In", "second": "Ga", "second_percent": 14, "third": "Sn", "third_percent": 37, "fourth": null, "fourth_percent": 0}, "nominal_atomic_percent": {"Ga": 5.21, "In": 18.25, "O": 62.76, "Sn": 13.78}, "method": "One cell of this glass, which learned potentials quenched from the melt and DFT then relaxed. One cell's values scatter about the glass's. Springs kept the hot anions from pairing. So fast a quench leaves more disorder than a real glass has, and the composition may really crystallise or unmix. VASP then calculated the cells in r²SCAN+rVV10 at one k-point, without spin. A cell counts as relaxed if no force is over 0.15 eV/Å. A learned potential proposes how the ions follow a strain or a field, and directions in which it slides are pinned. That can leave one cell's modulus a fifth too high. The moduli are Voigt's averages, an upper bound. Neighbours are counted within 1.32 times the cation's usual distance to its three nearest anions, and their means are over the cations. The mean bond length averages each kind of bond's median. The formation energy is from the elements' crystals and molecules, whose runs had their own cutoff and k-meshes, with no correction. The electrons' responses are plain r²SCAN's. ε∞ is from our DFT code, by perturbation theory on a 3×3×3 mesh, with the cells as VASP had relaxed them. The ions' part of κ is VASP's, with Born charges from a finite field at one k-point. The spectrum is VASP's, of independent electrons on a 3×3×3 mesh, with the empty bands raised by HSE06's shift. Tauc's line is fitted where α is 30,000 to 200,000 per cm, and no gap is given where it ends well below the cells' lowest transitions. The index is at 633 nm, from our DFT code's ε∞, with that spectrum's dispersion.", "check_against_measurements": {"summary": "Against measurements on dense films and bulk glasses of oxides and oxynitrides, this method's mean error, and its root-mean-square error in a change, were: density 1% low and 5% (45 cases); Young's modulus 18% low and 21% (29 cases); index 1% high and 3% (34 cases); dielectric constant κ 3% low and 37% (76 cases); Tauc gap 13% low and 23% (31 cases, and 1 with no value). Over amorphous materials of all sorts, they were 1% high and 2% for 50 bond lengths, and 1% high and 13% for 53 coordination numbers. No formation energy or thermal conductivity was compared. Those cases had ε∞ from VASP's finite field at one k-point, so the index and κ with our DFT code's ε∞ haven't been compared with measurements.", "properties": {"density": {"bar": "met", "least_change_taken_as_resolved": "12%"}, "Young's modulus": {"bar": "missed, with an error in a change of 21% (23% among films), against a bar of 11% and 64% for predicting no change", "least_change_taken_as_resolved": "26%"}, "refractive index": {"bar": "missed, with an error in a change of 4.1% among films, against a bar of 3.5% and 19% for predicting no change", "least_change_taken_as_resolved": "7%"}, "dielectric constant κ": {"bar": "missed, with an error in a change of 37% (45% among films), against a bar of 15% and 90% for predicting no change", "least_change_taken_as_resolved": "57%"}, "mean bond length": {"bar": "missed, with an error in a change of 2.7% among films, against a bar of 2% and 22% for predicting no change", "least_change_taken_as_resolved": "4%"}, "mean coordination number": {"bar": "missed, with an error in a change of 13% (15% among films), against a bar of 10% and 69% for predicting no change", "least_change_taken_as_resolved": "17%"}}}, "atoms_in_the_cell": {"Ga": 5, "In": 19, "O": 64, "Sn": 14}, "density_g_per_cm3": 6.5, "youngs_modulus_gpa": 107.399, "mean_coordination": 5.5, "mean_bond_length_angstrom": 2.096, "formation_energy_ev_per_atom": -1.795, "static_dielectric_constant": 14.979, "refractive_index": 2.138, "bulk_modulus_gpa": 105.213, "shear_modulus_gpa": 40.379, "electronic_dielectric_constant": 4.3, "hse06_gap_between_levels_at_gamma_ev": 2.016, "failures": [], "structure_from_the_learned_potential": {"cubic_cell_side_angstrom": 11.018, "positions_angstrom": {"Ga": [[9.12, 5.308, 4.05], [1.882, 8.178, 10.276], [7.488, 8.788, 8.138], [4.216, 1.854, 9.165], [10.964, 3.683, 6.195]], "In": [[2.284, 5.871, 4.871], [9.615, 8.912, 10.951], [7.548, 3.203, 1.954], [1.028, 0.012, 2.334], [6.066, 1.001, 5.764], [0.087, 5.852, 0.962], [1.814, 3.111, 0.306], [5.946, 4.697, 4.708], [6.671, 3.129, 8.085], [4.423, 6.106, 7.989], [6.465, 10.606, 2.585], [7.888, 7.733, 2.595], [3.29, 10.613, 4.694], [0.812, 8.797, 7.194], [3.768, 10.499, 0.892], [4.212, 10.055, 7.871], [6.279, 0.107, 10.372], [9.144, 5.989, 7.558], [3.539, 3.081, 6.447]], "O": [[3.803, 7.419, 4.466], [9.213, 9.305, 8.733], [10.674, 10.745, 10.957], [1.552, 5.031, 10.421], [10.333, 10.156, 6.267], [4.49, 8.07, 7.252], [9.615, 5.303, 10.525], [6.292, 8.647, 3.604], [9.959, 6.483, 2.788], [4.6, 1.217, 7.437], [5.903, 2.158, 9.82], [3.74, 3.533, 1.117], [3.104, 8.442, 0.563], [7.954, 4.573, 8.827], [6.834, 4.773, 0.774], [2.275, 10.347, 6.697], [6.445, 3.045, 6.016], [7.255, 1.199, 1.532], [1.561, 2.531, 6.555], [3.105, 9.673, 2.848], [7.423, 5.943, 3.755], [5.714, 9.804, 0.837], [2.066, 0.696, 0.64], [0.98, 7.627, 5.363], [8.117, 7.455, 0.525], [1.249, 10.907, 4.398], [4.61, 3.918, 8.075], [0.564, 4.027, 1.712], [9.234, 8.554, 4.132], [4.689, 6.365, 2.029], [1.661, 6.705, 2.827], [5.441, 5.968, 9.94], [10.769, 4.308, 8.017], [1.952, 2.138, 2.967], [8.751, 2.273, 8.264], [8.286, 0.29, 10.13], [7.446, 8.469, 6.285], [0.074, 0.733, 8.094], [0.635, 4.49, 4.626], [1.558, 9.645, 9.171], [4.095, 1.59, 4.902], [9.379, 4.956, 5.84], [4.072, 0.021, 9.818], [7.794, 0.1, 6.881], [0.233, 7.584, 10.842], [5.794, 3.449, 3.056], [5.04, 10.073, 5.673], [2.471, 2.192, 9.434], [4.584, 0.815, 2.397], [3.731, 4.238, 4.575], [10.374, 1.248, 2.436], [7.748, 7.054, 8.645], [0.117, 2.278, 10.344], [2.588, 7.097, 8.938], [5.745, 6.096, 6.19], [8.861, 2.746, 0.381], [0.317, 9.137, 2.098], [7.437, 0.244, 4.308], [6.154, 9.784, 8.759], [8.559, 9.86, 1.58], [2.503, 5.269, 6.961], [9.148, 3.677, 3.23], [10.445, 2.121, 5.23], [10.954, 7.021, 7.923]], "Sn": [[9.144, 0.297, 8.333], [5.528, 8.022, 5.461], [8.519, 9.943, 5.346], [9.146, 0.763, 0.907], [4.873, 5.07, 0.617], [3.932, 2.593, 3.094], [0.112, 7.978, 3.617], [1.274, 5.625, 8.549], [0.701, 0.749, 6.112], [7.605, 5.95, 10.339], [1.164, 0.565, 9.808], [9.632, 3.43, 9.691], [0.062, 2.947, 3.324], [3.364, 7.732, 2.472]]}}, "structure_relaxed_by_dft": {"cubic_cell_side_angstrom": 11.004, "positions_angstrom": {"Ga": [[9.112, 5.304, 4.051], [1.888, 8.165, 10.257], [7.476, 8.791, 8.134], [4.212, 1.865, 9.156], [10.936, 3.673, 6.194]], "In": [[2.274, 5.86, 4.863], [9.615, 8.899, 10.949], [7.539, 3.198, 1.955], [1.023, 0.012, 2.326], [6.069, 1.004, 5.754], [0.089, 5.845, 0.967], [1.812, 3.101, 0.308], [5.935, 4.696, 4.694], [6.665, 3.125, 8.076], [4.426, 6.104, 7.975], [6.459, 10.589, 2.581], [7.874, 7.72, 2.593], [3.287, 10.603, 4.689], [0.809, 8.783, 7.188], [3.758, 10.479, 0.892], [4.205, 10.05, 7.867], [6.269, 0.127, 10.384], [9.119, 5.997, 7.553], [3.536, 3.088, 6.441]], "O": [[3.801, 7.401, 4.463], [9.216, 9.296, 8.724], [10.661, 10.739, 10.935], [1.577, 5.029, 10.416], [10.317, 10.14, 6.26], [4.5, 8.069, 7.254], [9.607, 5.296, 10.516], [6.275, 8.633, 3.599], [9.951, 6.478, 2.784], [4.612, 1.218, 7.433], [5.902, 2.178, 9.828], [3.739, 3.517, 1.122], [3.117, 8.417, 0.559], [7.937, 4.573, 8.819], [6.815, 4.769, 0.78], [2.278, 10.339, 6.689], [6.437, 3.051, 6.008], [7.216, 1.197, 1.504], [1.563, 2.519, 6.533], [3.094, 9.655, 2.847], [7.408, 5.937, 3.743], [5.705, 9.77, 0.838], [2.063, 0.709, 0.638], [0.975, 7.617, 5.355], [8.121, 7.439, 0.533], [1.227, 10.855, 4.389], [4.601, 3.916, 8.082], [0.571, 4.019, 1.712], [9.231, 8.555, 4.115], [4.688, 6.335, 2.034], [1.665, 6.693, 2.81], [5.429, 5.973, 9.927], [10.758, 4.299, 8.018], [1.946, 2.121, 2.988], [8.743, 2.276, 8.238], [8.274, 0.307, 10.109], [7.452, 8.443, 6.275], [0.081, 0.729, 8.077], [0.623, 4.487, 4.621], [1.563, 9.639, 9.156], [4.087, 1.587, 4.902], [9.358, 4.952, 5.845], [4.053, 0.03, 9.815], [7.781, 0.09, 6.874], [0.236, 7.565, 10.816], [5.796, 3.419, 3.068], [5.047, 10.062, 5.663], [2.459, 2.208, 9.41], [4.571, 0.806, 2.396], [3.722, 4.237, 4.559], [10.354, 1.246, 2.43], [7.728, 7.056, 8.652], [0.118, 2.279, 10.323], [2.592, 7.089, 8.909], [5.742, 6.087, 6.184], [8.85, 2.749, 0.381], [0.308, 9.121, 2.066], [7.442, 0.245, 4.296], [6.143, 9.796, 8.759], [8.539, 9.856, 1.577], [2.499, 5.246, 6.947], [9.138, 3.672, 3.225], [10.414, 2.107, 5.227], [10.94, 7.006, 7.905]], "Sn": [[9.137, 0.302, 8.321], [5.522, 8.013, 5.456], [8.511, 9.927, 5.34], [9.128, 0.767, 0.901], [4.857, 5.059, 0.6], [3.926, 2.588, 3.094], [0.121, 7.978, 3.603], [1.275, 5.612, 8.539], [0.698, 0.743, 6.095], [7.596, 5.943, 10.335], [1.168, 0.569, 9.79], [9.62, 3.426, 9.675], [0.061, 2.941, 3.321], [3.372, 7.716, 2.469]]}}, "run_times": ["r²SCAN response to a field in our DFT code, 4 runs (102 atoms): 28 to 36 s each on one H100."]}